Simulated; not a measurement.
{"formula": "CuAl2Si2O7F2", "space_group": "Pnma", "property": "electronic permittivity and Born charges", "method": {"name": "HSE06 perturbation theory, with the ions held, on the structure from r²SCAN, in its magnetic order", "program": "dft", "known_error": "In our tests of HSE06 on 15 magnetic insulators, beside four in which it gave no value or didn't finish, the electronic permittivity was typically 6% from the measured one, and no crystal's mean error was much over 10%, except in two compounds of Eu, whose values were 20 and 51% too high."}, "notes": ["The indices and the reflectance, at normal incidence, hold well below the gap and above the vibrations, and the polarisability is by Clausius and Mossotti's relation. A single permittivity is a mean over directions, and the single index and the reflectance follow from the mean electronic permittivity. The principal indices are listed lowest first, and the birefringence is their spread.", "Tensors have x along a and y in the plane of a and b, and a Born tensor is that of the atom at its site's listed position, with a row for each direction of the field. An element's sites are numbered in the structure's order.", "The structure's stability wasn't tested in HSE06.", "The remaining notes are on the crystal's structure and ground state.", "r²SCAN can choose the wrong magnetic order, or give one to a crystal that really has none."], "caution": "The crystal's structure or ground state is in some doubt; see the notes after the results.", "structure": {"cell": {"a": 8.866, "b": 14.056, "c": 4.757}, "sites": [["Cu", "4c", 0.1449, 0.25, 0.1381], ["Al", "8d", 0.1312, 0.0498, 0.0957], ["Si", "8d", 0.0616, 0.6464, 0.4044], ["O", "4c", 0.4753, 0.25, 0.7564], ["O", "8d", 0.0134, 0.5582, 0.2001], ["O", "8d", 0.0343, 0.1438, 0.3043], ["O", "8d", 0.2425, 0.6464, 0.4666], ["F", "8d", 0.2463, 0.5316, 0.8952]], "relaxed_in": "r²SCAN", "starting_structure": "a calculated one from the Materials Project"}, "values": {"electronic_permittivity": 2.66, "refractive_index": 1.63, "principal_refractive_indices": [1.604, 1.627, 1.665], "birefringence": 0.06, "reflectance_below_the_gap": 0.058, "electronic_polarisability_Å3_per_formula_unit": 12.6, "electronic_permittivity_tensor": [[2.65, 0, 0], [0, 2.77, 0], [0, 0, 2.57]], "born_charges_e": [{"site": "Cu", "mean": 1.87, "tensor": [[1.82, 0, -0.45], [0, 2.13, 0], [-0.37, 0, 1.64]]}, {"site": "Al", "mean": 3.11, "tensor": [[2.99, 0.08, 0.08], [0.06, 3.38, -0.16], [0.09, 0.04, 2.97]]}, {"site": "Si", "mean": 3.27, "tensor": [[3.43, 0, -0.16], [0.12, 3.22, 0.22], [0.08, 0.16, 3.17]]}, {"site": "O1", "mean": -1.71, "tensor": [[-1.28, 0, 0.28], [0, -2.31, 0], [0.3, 0, -1.55]]}, {"site": "O2", "mean": -1.85, "tensor": [[-1.57, 0.05, -0.32], [0, -2.11, -0.6], [-0.39, -0.61, -1.89]]}, {"site": "O3", "mean": -1.74, "tensor": [[-1.59, -0.08, 0.72], [-0.09, -1.67, 0.03], [0.65, 0, -1.96]]}, {"site": "O4", "mean": -1.72, "tensor": [[-2.38, -0.02, -0.38], [-0.07, -1.59, -0.1], [-0.36, -0.09, -1.18]]}, {"site": "F", "mean": -1.15, "tensor": [[-1.16, -0.18, 0.35], [-0.17, -1.13, 0.25], [0.34, 0.22, -1.16]]}]}, "ground_state": {"method": "r²SCAN", "program": "dft", "energy_above_hull_meV_per_atom": 7, "magnetic_order": "antiferromagnetic"}, "notes_on_the_results": {"notes": ["The remaining notes are on the crystal's structure and ground state.", "Without a U, the gap in r²SCAN of a compound with moments on an open d shell can be several times too narrow."]}, "run_times": {"this_property": ["HSE06 single point (56 atoms, 8 k-points, spin-polarised): 1.7 min on 16 vCPUs (AMD EPYC).", "HSE06 DFPT permittivity and Born charges with their ground state (56 atoms, 8 k-points, further k-points of its own for the field's response, spin-polarised): 10 min on 32 vCPUs (AMD EPYC).", "Together these used 5.9 vCPU-hours."]}}